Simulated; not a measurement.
{"formula": "Ca6In3Al", "space_group": "P2_1/m", "property": "relaxed structure and formation energy", "method": {"name": "r²SCAN", "program": "dft", "known_error": "On alloys and other crystals with few anions or none in our tests, it missed measured formation enthalpies by 0.05 eV per atom and volumes by 1.5% on average. Its competing phases and elements may have used any of our builds. Put on one zero, their energies agreed within 0.13 meV per atom in nine of ten, but about one magnetic run in fifty ended in another state."}, "notes": ["A learned potential took the relaxation's first steps, and DFT finished it. No distortion of lower symmetry was looked for, except any that an order of spins or orbitals brings, so the crystal may be unstable against one.", "The hull is built from a list of measured and predicted phases of these elements, in the same method. Most of those were relaxed by a learned potential and then loosely by DFT, which in a few left the potential's cell as it was.", "The states at the Fermi level are averaged over about 0.1 eV.", "A label such as Ca1 counts that element's sites, in the structure's order.", "The formation energy is relative to fcc Ca, tetragonal In and fcc Al.", "Our list of phases has no other structure of this formula, so none was compared."], "values": {"formation_energy_eV_per_atom": -0.411, "energy_above_hull_meV_per_atom": 52, "cohesive_energy_eV_per_atom": 2.74, "band_gap_eV": 0.0, "states_at_fermi_level_per_eV_per_atom": 0.36, "unenhanced_sommerfeld_coefficient_mJ_per_K2_per_mol_of_atoms": 0.85, "density_g_per_cm3": 3.43, "volume_Å3_per_atom": 29.58, "magnetic_order": "none", "dimensions_of_bonding": 3, "is_polar": false, "nearest_neighbours_Å": {"Ca–Al": 3.06, "Ca–In": 3.22}, "neighbours": {"Ca1": "7 In at 3.22 to 3.51 Å and 5 Ca at 3.53 to 3.69 Å [anticuboctahedron]", "Ca2": "4 In (1 at 3.24, 2 at 3.49 and 1 at 3.68 Å), 3 Al (2 at 3.26 and 1 at 3.41 Å) and 7 Ca at 3.53 to 3.82 Å", "Ca3": "4 In (2 at 3.47, 1 at 3.50 and 1 at 3.74 Å) and 8 Ca at 3.50 to 3.82 Å", "Ca4": "1 Al at 3.06 Å, 4 In (1 at 3.28, 2 at 3.33 and 1 at 3.76 Å) and 6 Ca (3 at 3.50, 1 at 3.53 and 2 at 3.72 Å)", "Ca5": "3 In (1 at 3.23 and 2 at 3.51 Å), 3 Al (2 at 3.28 and 1 at 3.31 Å) and 7 Ca at 3.53 to 3.79 Å", "Ca6": "1 Al at 3.09 Å, 5 In (3 at 3.23, 1 at 3.35 and 1 at 3.45 Å) and 5 Ca (2 at 3.56, 2 at 3.75 and 1 at 3.76 Å)", "In1": "8 Ca at 3.22 to 3.51 Å and 3 In (1 at 3.46 and 2 at 3.51 Å)", "In2": "10 Ca at 3.33 to 3.76 Å and 1 In at 3.46 Å", "In3": "9 Ca at 3.23 to 3.74 Å and 2 In at 3.51 Å", "Al": "8 Ca at 3.06 to 3.41 Å"}, "shortest_distances_of_other_pairs_Å": {"In–Al": 3.92}, "lowest_mixture_of_other_formulas": [{"formula": "Ca2In", "space_group": "Pnma", "share_of_atoms": 0.75, "formation_energy_eV_per_atom": -0.468, "structure_is_from": "the Materials Project"}, {"formula": "CaAl2", "space_group": "Fd-3m", "share_of_atoms": 0.15, "formation_energy_eV_per_atom": -0.363, "structure_is_from": "the Materials Project"}, {"formula": "CaIn", "space_group": "I4/mmm", "share_of_atoms": 0.1, "formation_energy_eV_per_atom": -0.586, "structure_is_from": "the Materials Project"}], "energy_above_that_mixture_meV_per_atom": 52}, "structure": {"cell": {"a": 9.435, "b": 5.481, "c": 12.213, "beta": 110.48}, "sites": [["Ca", "2e", 0.0242, 0.25, 0.4163], ["Ca", "2e", 0.2641, 0.25, 0.0013], ["Ca", "2e", 0.362, 0.25, 0.3328], ["Ca", "2e", 0.3937, 0.25, 0.627], ["Ca", "2e", 0.6503, 0.25, 0.1809], ["Ca", "2e", 0.8453, 0.25, 0.8336], ["In", "2e", 0.1066, 0.25, 0.7191], ["In", "2e", 0.7326, 0.25, 0.533], ["In", "2e", 0.9618, 0.25, 0.1262], ["Al", "2e", 0.5522, 0.25, 0.8928]], "relaxed_in": "r²SCAN", "before_relaxation": {"source": "a calculated one from the Alexandria database", "space_group": "P2_1/m", "cell": {"a": 9.406, "b": 5.526, "c": 12.222, "beta": 110.47}, "sites": [["Ca", "2e", 0.0243, 0.25, 0.4162], ["Ca", "2e", 0.2639, 0.25, 0.0017], ["Ca", "2e", 0.3591, 0.25, 0.3308], ["Ca", "2e", 0.3989, 0.25, 0.6275], ["Ca", "2e", 0.6497, 0.25, 0.1823], ["Ca", "2e", 0.8444, 0.25, 0.8325], ["In", "2e", 0.1096, 0.25, 0.7184], ["In", "2e", 0.7321, 0.25, 0.5312], ["In", "2e", 0.9614, 0.25, 0.1235], ["Al", "2e", 0.5521, 0.25, 0.8953]]}}, "notes_on_the_results": {"notes": ["No moments survive from a start with parallel spins."]}, "run_times": {"relaxation_and_ground_state": ["The learned potential PET-MAD, first guess at the structure, which DFT may not use (20 atoms): 11 s on 4 vCPUs (AMD EPYC).", "r²SCAN single point (20 atoms, 18 k-points, spin-polarised): 53 s on 4 vCPUs (Intel Xeon).", "r²SCAN single point, 3 runs (20 atoms): from 8 s (60 k-points, light settings) to 25 s (144 k-points) on 16 vCPUs, summing to 51 s.", "r²SCAN relaxation, 2 runs (20 atoms, 6 steps): 15 s (36 k-points) and 17 s (72 k-points) on 16 vCPUs (AMD EPYC).", "r²SCAN single point with band energies (20 atoms, 96 k-points, bands at 133 k-points): 20 s on 16 vCPUs (AMD EPYC).", "Together these used 32 vCPU-minutes."]}}